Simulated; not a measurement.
{"formula": "Mg2Sn", "space_group": "Fm-3m", "property": "self-trapping of a carrier as a small polaron", "of": {"carrier": "electron"}, "method": {"name": "r²SCAN supercell at one k-point, searched from several distortions in PBEsol, with the carrier's self-interaction avoided by taking its energy from an orbital of the distorted, neutral cell and its forces from a run with a twentieth of it", "program": "VASP 6.6.1, with our DFT code for the permittivities", "known_error": "In 34 cases in oxides and halides, of which only three were free holes, it agreed with measurement on whether a carrier traps itself."}, "notes": ["A starting distortion around a single atom was calculated for Mg, and for no other element.", "The values leave out spin–orbit coupling.", "The remaining notes are on the crystal's structure and ground state.", "With spin–orbit coupling a gap in r²SCAN is usually too narrow, so it needn't be nearer the real one than the gap without."], "caution": "The crystal's structure or ground state is in some doubt; see the notes after the results.", "values": {"trapping_energy_eV": 0.0}, "structure": {"cell": {"a": 6.76}, "sites": [["Mg", "8c", 0.25, 0.25, 0.25], ["Sn", "4a", 0, 0, 0]], "relaxed_in": "r²SCAN", "starting_structure": "a measured one from the Crystallography Open Database"}, "ground_state": {"method": "r²SCAN", "program": "our DFT code", "energy_above_hull_meV_per_atom": 0, "magnetic_order": "none"}, "notes_on_the_results": {"notes": ["The supercell has 48 atoms, and its images lie 11.7 Å apart. In that cell, at one mean-value k-point, away from Γ, VASP relaxed two starting distortions with PBEsol, in which none bound the electron, and then the likeliest of them with r²SCAN. In r²SCAN, at that k-point, the undistorted cell's lowest empty orbital is 77% on Mg and 23% on Sn, counting only what lies within spheres about the atoms, which would miss much of it if it is s-like.", "No self-trapped electron was found. From the likeliest starting structure it spread too far to count as localised in both functionals, even when the forces that it exerts on the atoms were artificially increased. So the trapping energy is given as 0. A large polaron, wider than the cell, isn't ruled out.", "The remaining notes are on the crystal's structure and ground state.", "In r²SCAN, a gap as narrow as this crystal's is often half the real one, or less."]}, "run_times": {"this_property": ["Our DFT code, r²SCAN single point (3 atoms, 5×5×5 k-mesh): 3 s on 4 vCPUs (Intel Xeon 6975P-C).", "Our DFT code, r²SCAN DFPT Γ-point phonons, permittivity and Born charges with their ground state (3 atoms, 6×6×6 k-mesh, 9×9×9 k-mesh for the density and further k-points of its own for the field's response): 38 s on 4 vCPUs (AMD EPYC)."]}}